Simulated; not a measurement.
{"formula": "RbAlSiO4", "space_group": "Pna2_1", "property": "band gap", "method": {"name": "HSE06, without phonons or spin–orbit coupling, but for the values that name the coupling", "program": "dft"}, "structure": {"cell": {"a": 8.756, "b": 9.209, "c": 5.324}, "sites": [["Rb", "4a", 0.0011, 0.2065, 0], ["Al", "4a", 0.1875, 0.5832, 0.0196], ["Si", "4a", 0.1934, 0.416, 0.52], ["O", "4a", 0.0097, 0.415, 0.5184], ["O", "4a", 0.2423, 0.9595, 0.743], ["O", "4a", 0.2429, 0.0337, 0.2237], ["O", "4a", 0.2476, 0.7564, 0.1024]], "relaxed_in": "r²SCAN", "starting_structure": "a calculated one from the Materials Project"}, "values": {"band_gap_eV": 6.25, "gap_type": "direct", "valence_top_at": "Γ", "conduction_bottom_at": "Γ", "least_direct_gap_eV": 6.25, "band_gap_with_spin_orbit_eV": 6.25}, "ground_state": {"method": "r²SCAN", "program": "dft", "energy_above_hull_meV_per_atom": 0, "band_gap_eV": 5.19, "magnetic_order": "none"}, "notes_on_the_results": {"notes": ["Spin–orbit coupling doesn't change the gap in r²SCAN on this structure, and so is taken not to change HSE06's."], "on_the_method": {"known_error": "In our tests on 19 crystals other than halides to which it gave over 6 eV, HSE06 missed the measured gap, mostly an edge of absorption, by 0.65 eV on average, and was usually too narrow."}}, "run_times": {"this_property": ["HSE06 single point with band energies (28 atoms, 18 k-points, bands at 7 k-points): 35 s on 16 vCPUs (AMD EPYC).", "r²SCAN+SOC single point with band energies (28 atoms, 24 k-points, with a search for the band edges over many further k-points): 2.1 min on 16 vCPUs (AMD EPYC).", "Together these used 43 vCPU-minutes.", "Of these, the runs added for a study of the band edges with spin–orbit coupling (methods run: r²SCAN+SOC) used 34 vCPU-minutes.", "A calculation may also rest on runs that weren't added for it."]}}